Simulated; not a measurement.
{"material": "amorphous B₆₅C₂₅H₁₀ at 1.639 g/cm³", "family": "covalent amorphous films", "design": {"base": "B", "second": "H", "second_percent": 10, "third": "C", "third_percent": 25, "fourth": null, "fourth_percent": 0, "packing": 64}, "nominal_atomic_percent": {"B": 65.0, "C": 25.0, "H": 10.0}, "method": "One cell of this glass, which learned potentials quenched from the melt and DFT then relaxed. One cell's values scatter about the glass's. Springs hindered gas molecules from forming while it was hot, and where there is Si they also hinder any O from bonding to C or H. The density is an input. So fast a quench leaves far more dangling bonds than a real film has, and the composition may really crystallise or unmix. VASP then calculated the cells in r²SCAN+rVV10 at one k-point, without spin. A cell counts as relaxed if no force is over 0.15 eV/Å. A learned potential proposes how the ions follow a strain or a field, and directions in which it slides are pinned. That can leave one cell's modulus a fifth too high. The moduli are Voigt's averages, an upper bound. Neighbours are counted within 0.4 Å of the sum of their covalent radii but not across four-membered rings, and their means are over the atoms other than hydrogen. The mean bond length averages each kind of bond's median, and leaves out bonds to hydrogen. The formation energy is from the elements' crystals and molecules, whose runs had their own cutoff and k-meshes, with no correction. The electrons' responses are plain r²SCAN's. The spectrum is of independent electrons on a finer mesh, with the empty bands raised by HSE06's shift. The index is at 633 nm, from ε∞ in a finite field, with that spectrum's dispersion. A defect's absorption can pull a cell's index below √ε∞.", "check_against_measurements": {"summary": "Against measurements on deposited films, at their measured densities, this method's mean error, and its root-mean-square error in a change, were: Young's modulus 15% high and 31% (9 cases, and 4 with no value); index 31% high and 76% (10 cases, and 7 with no value); dielectric constant κ 4% low and 23% (13 cases, and 1 with no value). Over amorphous materials of all sorts, they were 1% high and 2% for 50 bond lengths, and 1% high and 13% for 53 coordination numbers. The index did no better than predicting no change. No formation energy or thermal conductivity was compared.", "properties": {"Young's modulus": {"bar": "missed, with an error in a change of 31%, against a bar of 22% and 143% for predicting no change", "least_change_taken_as_resolved": "37%"}, "dielectric constant κ": {"bar": "missed, with an error in a change of 23%, against a bar of 15% and 40% for predicting no change", "least_change_taken_as_resolved": "27%"}, "mean bond length": {"bar": "missed, with an error in a change of 2.7% among films, against a bar of 2% and 22% for predicting no change", "least_change_taken_as_resolved": "4%"}, "mean coordination number": {"bar": "missed, with an error in a change of 13% (15% among films), against a bar of 10% and 69% for predicting no change", "least_change_taken_as_resolved": "17%"}}, "failed": {"refractive index": "an error in a change of 76%, against a bar of 3.5% and 18% for predicting no change"}}, "atoms_in_the_cell": {"B": 71, "C": 28, "H": 11}, "density_g_per_cm3": 1.639, "youngs_modulus_gpa": 139.506, "mean_coordination": 4.545, "mean_bond_length_angstrom": 1.717, "formation_energy_ev_per_atom": 0.37, "pressure_gpa": -7.611, "bulk_modulus_gpa": 67.294, "shear_modulus_gpa": 60.419, "hse06_gap_between_levels_at_gamma_ev": 0.862, "failures": ["It gave no response to a field. Its ε∞ was very uneven or far too large, as a level in the gap can make it, and is left out."], "structure_from_the_learned_potential": {"cubic_cell_side_angstrom": 10.414, "positions_angstrom": {"B": [[1.585, 0.201, 8.039], [7.15, 2.126, 2.391], [3.279, 9.849, 0.383], [1.381, 8.519, 5.148], [4.904, 4.042, 4.027], [8.569, 0.787, 9.071], [6.345, 3.043, 3.586], [7.655, 0.084, 7.535], [2.689, 1.571, 8.344], [6.985, 4.924, 5.8], [7.525, 7.461, 8.755], [9.105, 9.601, 8.517], [3.375, 9.457, 6.706], [9.674, 1.974, 7.823], [2.435, 5.392, 5.296], [4.725, 8.688, 4.347], [6.16, 3.503, 6.591], [9.473, 3.161, 4.401], [6.628, 4.686, 4.056], [5.184, 6.418, 7.932], [1.424, 0.982, 9.607], [9.118, 6.625, 8.246], [8.387, 7.503, 6.944], [5.557, 5.139, 6.772], [9.401, 5.648, 2.432], [3.251, 0.559, 5.788], [10.312, 5.995, 9.235], [0.114, 2.236, 9.397], [8.06, 2.365, 4.033], [8.152, 6.283, 5.56], [4.78, 0.292, 6.848], [4.137, 0.101, 4.153], [2.772, 6.487, 6.627], [9.134, 5.784, 6.678], [5.433, 1.985, 8.26], [2.515, 7.176, 5.079], [5.382, 5.466, 5.039], [2.026, 3.05, 7.426], [1.14, 4.423, 5.323], [5.284, 2.605, 5.116], [5.355, 8.258, 10.012], [10.366, 0.569, 8.648], [4.04, 7.812, 5.958], [0.533, 5.814, 6.221], [8.75, 9.351, 6.731], [2.893, 4.269, 6.458], [1.983, 1.368, 6.72], [7.392, 9.543, 0.108], [6.892, 6.439, 4.47], [0.315, 3.43, 8.052], [7.92, 1.724, 7.737], [5.92, 9.59, 3.357], [9.913, 8.433, 7.441], [4.873, 10.104, 8.693], [7.687, 0.866, 3.489], [1.201, 4.632, 0.529], [5.33, 7.203, 4.714], [4.494, 4.095, 5.841], [3.243, 8.393, 8.379], [2.514, 1.236, 1.778], [8.937, 4.279, 3.28], [3.104, 9.013, 5.085], [8.11, 5.695, 3.591], [0.761, 10.074, 1.587], [7.05, 3.242, 5.12], [1.975, 2.913, 1.414], [0.553, 2.462, 6.539], [7.148, 8.787, 7.51], [10.303, 9.758, 5.895], [0.34, 0.736, 6.867], [10.212, 5.163, 7.779]], "C": [[1.302, 7.186, 6.223], [6.065, 9.865, 7.647], [6.015, 6.99, 9.182], [1.922, 0.31, 0.592], [10.247, 4.314, 2.59], [4.01, 9.033, 9.616], [0.234, 3.255, 5.24], [2.241, 3.592, 10.335], [7.397, 9.831, 3.763], [4.085, 9.967, 1.707], [0.63, 9.807, 3.087], [4.274, 1.16, 8.356], [1.724, 2.748, 9.171], [6.136, 8.992, 0.781], [0.391, 9.445, 4.301], [9.999, 6.572, 1.281], [5.427, 9.476, 1.885], [0.88, 3.873, 1.892], [6.671, 2.722, 7.932], [7.532, 1.49, 1.156], [4.668, 1.098, 5.348], [7.871, 0.682, 0.158], [0.986, 8.486, 6.882], [3.523, 0.362, 2.703], [2.093, 9.168, 7.696], [0.337, 5.853, 0.195], [3.85, 7.153, 7.563], [8.05, 8.785, 9.344]], "H": [[4.062, 4.169, 3.193], [3.256, 3.943, 10.132], [9.242, 7.246, 0.881], [6.909, 3.476, 8.695], [10.15, 9.827, 1.016], [6.157, 6.175, 9.916], [4.587, 7.517, 3.609], [7.66, 9.57, 4.785], [9.948, 2.575, 10.372], [0.271, 7.205, 1.87], [8.02, 9.242, 3.072]]}}, "structure_relaxed_by_dft": {"cubic_cell_side_angstrom": 10.414, "positions_angstrom": {"B": [[1.537, 0.191, 8.017], [7.1, 2.243, 2.397], [3.278, 9.801, 0.348], [1.337, 8.443, 5.082], [5.006, 4.069, 4.069], [8.489, 0.73, 9.308], [6.378, 3.111, 3.669], [7.474, 0.108, 7.404], [2.652, 1.557, 8.338], [7.128, 4.972, 5.87], [7.537, 7.448, 8.756], [9.164, 9.561, 8.618], [3.259, 9.493, 6.603], [9.645, 1.973, 7.818], [2.325, 5.378, 5.278], [4.701, 8.632, 4.356], [6.228, 3.518, 6.661], [9.178, 3.136, 4.551], [6.736, 4.717, 4.103], [5.201, 6.405, 7.913], [1.416, 0.973, 9.611], [8.974, 6.413, 8.22], [8.364, 7.516, 7.002], [5.663, 5.175, 6.781], [9.372, 5.614, 2.304], [3.27, 0.684, 5.823], [10.184, 5.771, 9.243], [0.094, 2.213, 9.4], [7.905, 2.211, 3.955], [8.104, 6.543, 5.527], [4.751, 0.29, 6.792], [4.198, 0.082, 4.132], [2.805, 6.502, 6.541], [8.915, 5.743, 6.602], [5.406, 2.007, 8.285], [2.454, 7.134, 5.039], [5.478, 5.522, 5.085], [1.983, 3.065, 7.404], [0.993, 4.433, 5.261], [5.337, 2.611, 5.178], [5.35, 8.219, 9.987], [10.332, 0.577, 8.666], [4.014, 7.782, 5.924], [0.291, 5.816, 6.143], [8.663, 9.367, 6.739], [2.899, 4.226, 6.401], [1.928, 1.393, 6.709], [7.437, 9.426, 0.216], [7.016, 6.58, 4.265], [0.296, 3.423, 8.074], [7.895, 1.66, 7.896], [5.956, 9.476, 3.33], [9.895, 8.526, 7.385], [4.835, 10.129, 8.647], [7.682, 0.753, 3.004], [1.33, 4.663, 0.47], [5.412, 7.176, 4.609], [4.571, 4.1, 5.895], [3.252, 8.382, 8.35], [2.627, 1.295, 1.816], [8.999, 4.307, 3.27], [3.109, 8.939, 5.024], [8.0, 5.638, 3.287], [1.149, 0.035, 1.925], [7.243, 3.29, 5.159], [2.003, 2.907, 1.361], [0.472, 2.486, 6.565], [7.131, 8.784, 7.504], [10.125, 9.892, 5.866], [0.269, 0.77, 6.866], [10.081, 5.138, 7.665]], "C": [[1.208, 7.154, 6.212], [6.003, 9.844, 7.589], [5.996, 6.967, 9.178], [1.963, 0.272, 0.551], [10.255, 4.314, 2.483], [4.043, 9.052, 9.547], [0.053, 3.257, 5.264], [2.278, 3.575, 10.282], [7.499, 9.724, 3.56], [4.044, 9.831, 1.706], [0.682, 9.77, 3.183], [4.239, 1.176, 8.334], [1.702, 2.736, 9.152], [6.1, 8.89, 0.769], [0.325, 9.447, 4.405], [10.072, 6.562, 1.223], [5.372, 9.351, 1.889], [0.929, 3.859, 1.877], [6.653, 2.745, 8.03], [7.604, 1.269, 1.476], [4.687, 1.115, 5.323], [7.912, 0.494, 0.358], [0.964, 8.403, 6.958], [3.553, 0.35, 2.682], [2.076, 9.165, 7.66], [0.382, 5.801, 0.138], [3.86, 7.17, 7.498], [8.088, 8.771, 9.399]], "H": [[4.152, 4.187, 3.244], [3.319, 3.848, 10.072], [9.326, 7.25, 0.806], [6.876, 3.488, 8.809], [0.302, 0.908, 2.254], [6.187, 6.141, 9.89], [4.57, 7.451, 3.591], [7.831, 9.594, 4.59], [9.934, 2.578, 10.374], [0.357, 7.166, 1.828], [8.004, 8.986, 2.913]]}}, "run_times": ["melt and quenches on learned NEPs in LAMMPS, and an anneal on PET-MAD-S 1.6, 6 runs (109 to 110 atoms): 2,953 to 3,352 s each on 4 vCPUs (Intel Xeon).", "r²SCAN+rVV10 relaxation in VASP, 6 runs (109 to 110 atoms): 1,180 to 1,586 s each on 16 vCPUs (AMD EPYC, Intel Xeon).", "r²SCAN response to a field in VASP, with no result, 3 runs: 3,378 to 11,169 s each on 16 vCPUs (AMD EPYC).", "r²SCAN+rVV10 elastic constants in VASP, 6 runs (109 to 110 atoms): 733 to 2,104 s each on 16 vCPUs (AMD EPYC, Intel Xeon).", "HSE06 levels in VASP, 4 runs (109 to 110 atoms): 79 to 123 s each on 16 vCPUs (AMD EPYC).", "r²SCAN optical spectrum in VASP, 4 runs (109 to 110 atoms): 219 to 485 s each on 16 vCPUs (AMD EPYC, Intel Xeon).", "r²SCAN response to a field in VASP (110 atoms): 1,431 s on 16 vCPUs (Intel Xeon).", "a step, with no result: 289 s on 16 vCPUs (Intel Xeon)."]}